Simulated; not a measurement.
{"formula": "Ba2GeTe2Se2", "space_group": "P2_1/m", "property": "point defect", "of": {"defect": "Al on Ge's site"}, "method": {"name": "HSE06 supercell at one k-point, with the atoms held where r²SCAN+rVV10 left them after a search in PBEsol, and corrected for its size", "program": "VASP 6.6.1, with our DFT code for the band gap and the permittivities, and pydefect 0.10.1 for the correction"}, "notes": ["Charges from +1 to −1 were calculated, in a supercell of 56 atoms whose images lie 12.3 Å apart. There, at one mean-value k-point, away from Γ, VASP relaxed eight defect structures with PBEsol, and then, with r²SCAN+rVV10, the best at each charge that the defect held. A relaxation stops, often at its first step in the second functional, once it is predicted to gain under 4 meV more in the first or 8 meV in the second, and that gain is counted. One that runs out of steps may have up to 50 meV left. The size correction (after Kumagai and Oba) uses a static permittivity of 11.3 to 14.1 by axis.", "Only the nearest neighbours are listed, so longer bonds may be left out.", "The remaining notes are on the crystal's structure and ground state.", "Without spin–orbit coupling, a narrow gap in r²SCAN+rVV10 of a compound of Sb, Te, Hg or Tl can be too wide as well as too narrow.", "With spin–orbit coupling a gap in r²SCAN+rVV10 is usually too narrow, so it needn't be nearer the real one than the gap without."], "caution": "Some of these results are doubtful; see the notes after them.", "values": {"host_band_gap_eV": 1.55, "stable_charges": [0, -1], "transition_levels": [{"charges": "0/-1", "above_valence_band_eV": null, "below_conduction_band_eV": null}]}, "structure": {"cell": {"a": 7.429, "b": 7.211, "c": 9.296, "beta": 108.36}, "sites": [["Ba", "2e", 0.219, 0.25, 0.0546], ["Ba", "2e", 0.2292, 0.25, 0.5568], ["Ge", "2e", 0.7856, 0.25, 0.1989], ["Te", "2e", 0.6062, 0.25, 0.3955], ["Te", "2e", 0.6144, 0.25, 0.9112], ["Se", "4f", 0.0039, 0.0041, 0.7458]], "relaxed_in": "r²SCAN+rVV10", "starting_structure": "a calculated one from the Materials Project"}, "ground_state": {"method": "r²SCAN+rVV10", "program": "our DFT code", "energy_above_hull_meV_per_atom": 0, "magnetic_order": "none"}, "notes_on_the_results": {"notes": ["VASP then ran HSE06 on three of the defect's structures and on the perfect cell, with the atoms held. Those are the states that were stable in r²SCAN or might become so, and the hybrid hasn't tested any other charge. The valence-band top is the perfect cell's highest level, moved by r²SCAN's step from its k-point to the true top, and the gap of 1.6 eV is HSE06's by our DFT code. These values leave out spin–orbit coupling, which narrows the ground state's gap by 0.11 eV.", "A carrier is widely spread in the hybrid. In so small a cell its exchange with itself and the size correction then make its level too deep, so that isn't settled. In our tests such acceptors came out 0.15 to 0.35 eV deeper than measured.", "As the Fermi level rises through the gap, the defect's charge goes from 0 to −1. (0/−1) isn't settled, and came out 0.11 eV above the valence-band top and 1.44 eV below the conduction-band bottom. No positive state was found to be stable in the gap (though the crossing (+1/0) lies only 0.25 eV inside the valence band).", "Counting from the valence-band top, the study from r²SCAN+rVV10's energies, in the same gap, has (0/−1) not settled.", "At a charge of −1, it has 2 Se at 2.36 Å and 2 Te at 2.61 Å, where Ge had 2 Se at 2.36 Å and 2 Te at 2.58 Å. At a charge of 0, with one unpaired electron and 58% of the atoms' spin on four Te and two Se, it has 2 Se at 2.38 Å and 2 Te at 2.60 Å, where Ge had 2 Se at 2.36 Å and 2 Te at 2.58 Å.", "At a charge of 0 a carrier has a wide orbital, which in so small a cell gains up to 0.07 eV too much by exchange with itself, so it may be bound that much less. At a charge of 0 the structure wasn't relaxed in the hybrid, and may spread the hole too far in so polar a crystal, so its level may be deeper."], "on_the_method": {"known_error": "Only two deep acceptors' levels were checked, which were 0.06 and 0.13 eV deeper than measured."}}, "run_times": {"this_property": ["Our DFT code, r²SCAN single point (14 atoms, 24 k-points): 16 s on 4 vCPUs (AMD EPYC).", "Our DFT code, r²SCAN single point (14 atoms, 90 k-points): 15 s on 16 vCPUs (AMD EPYC).", "Our DFT code, r²SCAN single point with band energies (14 atoms, 24 k-points, bands at 75 k-points): 16 s on 16 vCPUs (AMD EPYC).", "Our DFT code, r²SCAN single point with band energies (14 atoms, 24 k-points, bands at 22 k-points): 26 s on 4 vCPUs (AMD EPYC).", "Our DFT code, HSE06 single point with band energies (14 atoms, 36 k-points, bands at 3 k-points): 3.2 min on 32 vCPUs (AMD EPYC).", "Our DFT code, r²SCAN single point with band energies (14 atoms, 40 k-points, bands at 4 k-points): 19 s on 4 vCPUs (AMD EPYC).", "Our DFT code, r²SCAN DFPT Γ-point phonons, permittivity and Born charges with their ground state (14 atoms, 60 k-points, further k-points of its own for the field's response): 3.7 min on 16 vCPUs (AMD EPYC).", "pydefect, finite-size charge corrections, 19 runs: 2 to 4 s each on 4 vCPUs, summing to 46 s.", "Its runs, timed or not, include those on the perfect crystal, and the semilocal search for the defect's structures."]}}